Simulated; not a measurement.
{"formula": "C3H7NO2", "space_group": "P2_12_12_1", "property": "effective masses", "method": {"name": "r²SCAN+rVV10 without spin–orbit coupling or phonons, as the bare bands' conductivity masses, averaged over each edge's carriers at 300 K", "program": "The DFT code and BoltzTraP2 26.3.1"}, "notes": ["A carrier's mass is the harmonic mean over directions.", "The distance to the next band is the least at one k-point, among the states within 0.1 eV of the edge.", "Values are capped at 50 mₑ. A heavier mass is only rough, and the interpolation's noise can make it far too light.", "The remaining notes are on the crystal's structure and ground state.", "In a crystal of molecules, the gap in r²SCAN+rVV10 was typically 35 to 45% narrower than by G₀W₀ in our tests."], "caution": "The crystal's structure or ground state is in some doubt; see the notes after the results.", "values": {"electron_mass_mₑ": 4.7, "electron_masses_by_direction_mₑ": {"along b": 4.0, "along a": 4.9, "along c": 5.4}, "electron_density_of_states_mass_mₑ": 4.7, "effective_density_of_conduction_states_at_300_K_per_cm3": 2.5e+20, "conduction_bottom_at": "Γ", "distance_to_the_next_conduction_band_eV": 0.0, "hole_mass_mₑ": 22, "hole_masses_by_direction_mₑ": {"along c": 12, "along b": 22, "along a": "over 50"}, "hole_density_of_states_mass_mₑ": 25, "effective_density_of_valence_states_at_300_K_per_cm3": 3.1e+21, "valence_top_at": "Γ", "distance_to_the_next_valence_band_eV": 0.0}, "structure": {"cell": {"a": 6.135, "b": 7.872, "c": 8.65}, "sites": [["C", "4a", 0.0425, 0.096, 0.0967], ["C", "4a", 0.2341, 0.4677, 0.5746], ["C", "4a", 0.1912, 0.0553, 0.2327], ["H", "4a", 0.0766, 0.3481, 0.396], ["H", "4a", 0.0943, 0.6736, 0.3645], ["H", "4a", 0.0849, 0.889, 0.9497], ["H", "4a", 0.1319, 0.1675, 0.0091], ["H", "4a", 0.1997, 0.5682, 0.6579], ["H", "4a", 0.27, 0.3487, 0.6333], ["H", "4a", 0.1298, 0.4963, 0.0004], ["O", "4a", 0.2414, 0.1814, 0.3173], ["O", "4a", 0.2527, 0.9063, 0.2515], ["N", "4a", 0.0385, 0.4395, 0.4781]], "relaxed_in": "r²SCAN+rVV10", "starting_structure": "a measured one, of the deuterated compound, from the Crystallography Open Database"}, "ground_state": {"method": "r²SCAN+rVV10", "program": "dft", "energy_above_hull_meV_per_atom": 116, "magnetic_order": "none"}, "notes_on_the_results": {"notes": ["Holes, whose edge lies at Γ: 12.0 mₑ along c, 22.2 along b and 89 along a, with a harmonic mean of 21.5. Their density-of-states mass, with all bands and valleys, is 24.6 mₑ. At the edge's own wavevector, the next band lies 0.07 eV lower. Among the states within 0.1 eV of the edge, that vertical distance falls to zero.", "The remaining notes are on the crystal's structure and ground state.", "The crystal's relaxation moved far from the starting structure.", "Its volume ends 10% smaller and its cell's a ends 10% shorter than in the measured structure from which it began. The calculation leaves out thermal and zero-point expansion.", "Another structure of this formula, a measured one (COD 4501605) in space group Pna2_1, made of separate C₃H₇O₂N molecules whose atoms are bonded differently, lies 41 meV per atom below the crystal."], "on_the_method": {"known_error": "We have no test on crystals of molecules or on bands as narrow as its electrons' and holes', whose masses depend strongly on the functional, and whose real carriers often hop as small polarons."}}, "run_times": {"this_property": ["r²SCAN+rVV10 single point with band energies, 7 runs (52 atoms, 24 k-points): from 6 s (bands at 4 k-points) to 81 s (bands at 320 k-points) on 16 vCPUs, summing to 4.7 min.", "BoltzTraP2, band interpolation and Boltzmann transport (52 atoms, 12 bands, 392 irreducible k-points): 9 s on 4 vCPUs (AMD EPYC).", "Together these used 75 vCPU-minutes."]}}